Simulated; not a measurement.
{"material": "amorphous Ge₄₄Si₂₁Te₂₃Se₁₂", "nominal_atomic_percent": {"Ge": 44.0, "Se": 12.0, "Si": 21.0, "Te": 23.0}, "how_its_cells_were_made": "A learned potential (a NEP) cooled 6 melts of about 100 atoms (starting temperature 1200 K) at 0.7 K/ps, under 0.3 GPa, and another, PET-MAD, annealed them. VASP, in r²SCAN+rVV10 without spin, then relaxed each glass's atoms and volume at 0 K. The melts were cooled under a load, which was chosen to bring six trial glasses near their measured densities. So fast a quench leaves more disorder than a real glass has, and the composition may really crystallise or unmix.", "cell": "Number 4 of 6. One cell's values scatter about the glass's.", "atoms_in_the_cell": {"Ge": 44, "Se": 12, "Si": 21, "Te": 23}, "structure": {"method": "A learned potential's quench, last relaxed in r²SCAN+rVV10 by our DFT code.", "cubic_cell_side_angstrom": 14.041, "positions_angstrom": {"Ge": [[11.88, 11.85, 1.1], [6.71, 13.44, 5.09], [13.91, 12.13, 9.87], [4.32, 1.75, 10.64], [7.88, 8.91, 11.59], [0.01, 9.58, 13.23], [10.3, 4.24, 12.67], [5.03, 4.18, 10.13], [6.63, 5.92, 5.97], [0.44, 11.88, 12.33], [5.36, 6.87, 3.98], [12.88, 5.4, 0.77], [6.76, 6.91, 12.82], [4.21, 3.62, 0.64], [11.36, 9.5, 10.91], [1.23, 0.15, 1.21], [11.75, 8.66, 13.16], [0.07, 3.44, 13.94], [4.72, 6.29, 11.54], [13.88, 4.52, 4.97], [4.49, 1.69, 13.14], [11.75, 8.49, 3.54], [13.39, 13.51, 13.81], [6.62, 1.37, 8.74], [1.13, 2.93, 6.33], [0.69, 13.22, 3.39], [2.1, 2.82, 10.67], [9.97, 3.24, 0.91], [10.33, 9.84, 0.81], [2.74, 3.52, 2.61], [7.94, 4.7, 12.03], [10.37, 5.4, 4.08], [6.27, 6.75, 1.5], [3.05, 2.37, 4.81], [11.93, 6.21, 12.7], [9.01, 13.44, 6.05], [1.84, 3.92, 8.46], [4.76, 13.15, 2.47], [13.58, 7.19, 2.33], [0.03, 6.02, 11.36], [3.14, 5.94, 3.09], [4.19, 12.89, 10.47], [1.07, 8.72, 1.2], [4.84, 10.54, 2.91]], "Se": [[10.66, 0.97, 0.56], [7.09, 0.85, 2.49], [11.09, 4.52, 7.64], [0.49, 1.06, 10.96], [4.28, 9.0, 4.63], [1.05, 6.56, 4.25], [7.72, 13.91, 10.42], [8.65, 7.47, 1.51], [6.15, 4.01, 2.13], [13.71, 1.04, 6.56], [8.83, 3.66, 4.68], [11.24, 2.42, 11.4]], "Si": [[9.06, 10.63, 12.95], [1.56, 4.46, 12.4], [10.4, 13.4, 2.2], [10.37, 2.9, 6.19], [10.88, 13.73, 4.52], [0.78, 2.4, 1.88], [7.44, 12.13, 9.01], [8.14, 12.86, 1.91], [11.48, 4.3, 2.32], [4.09, 4.64, 7.97], [7.72, 2.64, 1.22], [12.66, 10.71, 3.12], [13.05, 1.64, 12.63], [12.07, 1.67, 5.07], [3.48, 13.87, 0.41], [3.39, 5.58, 13.42], [0.89, 8.26, 11.47], [3.03, 7.31, 1.02], [13.05, 2.94, 3.35], [9.46, 7.53, 3.65], [11.95, 5.65, 5.86]], "Te": [[7.58, 4.23, 9.5], [5.58, 12.86, 7.42], [12.38, 8.1, 6.12], [2.3, 12.07, 8.83], [12.17, 11.73, 5.38], [4.67, 7.01, 7.5], [3.08, 13.74, 4.58], [6.07, 10.39, 10.24], [4.9, 9.09, 0.62], [7.51, 11.08, 3.65], [8.19, 8.18, 5.71], [5.16, 3.07, 6.19], [9.38, 11.34, 7.61], [0.27, 5.95, 8.75], [7.2, 2.12, 12.87], [9.54, 8.15, 9.69], [3.28, 8.4, 10.71], [13.6, 9.4, 9.51], [10.58, 11.94, 11.36], [7.21, 12.26, 13.68], [1.19, 10.44, 3.28], [3.09, 11.9, 12.83], [9.44, 1.28, 7.84]]}}, "density": {"method": "The volume that VASP's r²SCAN+rVV10 gave after the learned potential's quench.", "known_error": "It was about 4% under the measured density in 32 chalcogenide glasses and films.", "g_per_cm3": 4.6}, "thermal_conductivity": {"method": "Calculated by the harmonic theory of Allen and Feldman, in r²SCAN+rVV10 without spin, by our plane-wave PAW DFT code. That relaxed the cell's atoms again at its volume, to 0.003 eV/Å, and found its force constants by perturbation theory, at 300 eV and Γ. They were interpolated to 4×4×4 wavevectors. The long-ranged forces of the Born charges are left out in this cell, where the filled and empty levels at that k-point, which may be a defect's, lie within 0.5 eV, and the levels there are smeared by 0.05 eV. A mode's diffusivity sums its couplings to the others by the heat flux, and we gave that sum's delta function a Gaussian's standard deviation of 0.47 meV, which is four spacings of the lower half of the modes. The modes have Bose–Einstein statistics, and the structure is frozen at every temperature. Anharmonicity, the long free paths of sound waves, any electrons' heat and a film's interfaces are left out.", "known_error": "It usually reads low, and it failed its check on changes. For about 35 chalcogenide glasses and films at room temperature, it gave a median of about 0.75 of the measured value, and 0.6 to 1.15 for eight in ten. Most bulk selenides read about 0.7, as did Ge₂Sb₂Te₅, the best-measured film, while one laboratory's films and two Te-rich glasses mostly read high. It followed the changes among bulk Ge–Ga–Se glasses, but among like tellurides it did worse than assuming none. Other temperatures are unchecked, and many such glasses soften or crystallise below 600 K.", "at_300_k_w_per_m_k": 0.177, "along_x_y_and_z_at_300_k_w_per_m_k": [0.183, 0.198, 0.151], "by_temperature_w_per_m_k": {"100 K": 0.156, "150 K": 0.168, "200 K": 0.173, "250 K": 0.176, "300 K": 0.177, "400 K": 0.179, "500 K": 0.18, "600 K": 0.18}}, "run_times": ["r²SCAN+rVV10 relaxation, perturbation theory and Allen–Feldman sums in our DFT code (100 atoms): 842 s on 16 vCPUs (AMD EPYC)."]}